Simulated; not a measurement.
{"formula": "Y2AgAuSe4", "space_group": "P-6m2", "property": "relaxed structure and formation energy", "method": {"name": "r²SCAN+rVV10", "program": "our DFT code", "known_error": "On compounds with a large volume per atom in our tests, it missed measured formation enthalpies by 0.06 eV per atom and volumes by 1.7% on average. Its competing phases and elements may have used one too. Put on one zero, their energies agreed within 0.13 meV per atom in nine of ten, but about one magnetic run in fifty ended in another state."}, "notes": ["A learned potential took the relaxation's first steps, and DFT finished it. No distortion of lower symmetry was looked for, except any that an order of spins or orbitals brings, so the crystal may be unstable against one.", "The values with spin–orbit coupling rest on a further run, with no atom moved. All the others leave it out. In our tests on six compounds, our DFT code and VASP differed by 0.01 eV per atom on average in the coupling's effect on the formation energy.", "The hull is built from a list of measured and predicted phases of these elements, in the same method. Most of those were relaxed by a learned potential and then loosely by DFT, which in a few left the potential's cell as it was.", "In our tests the cohesive energies of 22 transition metals missed by 0.4 eV per atom on average, and a compound carries its elements' errors in proportion.", "A label such as Se1 counts that element's sites, in the structure's order.", "Our list of phases has no other structure of this formula, so none was compared.", "r²SCAN+rVV10 puts Cu's and Ag's filled d levels too high, so such a compound's gap is typically 0.6 to 1.1 eV too narrow, and can close.", "With spin–orbit coupling a gap in r²SCAN+rVV10 is usually too narrow, so it needn't be nearer the real one than the gap without."], "structure": {"cell": {"a": 4.192, "c": 15.698}, "sites": [["Ag", "1a", 0, 0, 0], ["Y", "2h", "1/3", "2/3", 0.2522], ["Au", "1f", "2/3", "1/3", 0.5], ["Se", "2g", 0, 0, 0.1561], ["Se", "2i", "2/3", "1/3", 0.3474]], "relaxed_in": "r²SCAN+rVV10", "before_relaxation": {"source": "a calculated one from the Open Quantum Materials Database", "space_group": "P-6m2", "cell": {"a": 4.24, "c": 15.805}, "sites": [["Ag", "1a", 0, 0, 0], ["Y", "2h", "1/3", "2/3", 0.2519], ["Au", "1f", "2/3", "1/3", 0.5], ["Se", "2g", 0, 0, 0.1567], ["Se", "2i", "2/3", "1/3", 0.3464]]}}, "values": {"formation_energy_eV_per_atom": -1.282, "energy_above_hull_meV_per_atom": 136, "cohesive_energy_eV_per_atom": 4.59, "band_gap_eV": 1.73, "gap_is_direct": true, "least_direct_gap_eV": 1.73, "density_g_per_cm3": 5.55, "volume_Å3_per_atom": 29.86, "magnetic_order": "none", "formation_energy_with_spin_orbit_eV_per_atom": -1.272, "band_gap_with_spin_orbit_eV": 1.54, "least_direct_gap_with_spin_orbit_eV": 1.54, "dimensions_of_bonding": 3, "is_polar": false, "nearest_neighbours_Å": {"Au–Se": 2.39, "Ag–Se": 2.45, "Y–Se": 2.84}, "neighbours": {"Ag": "2 Se at 2.45 Å (180° apart)", "Y": "6 Se (3 at 2.84 and 3 at 2.85 Å) [YSe₆ octahedron, angles 85 to 95°]", "Au": "2 Se at 2.39 Å (180° apart)", "Se1": "1 Ag at 2.45 Å and 3 Y at 2.85 Å", "Se2": "1 Au at 2.39 Å and 3 Y at 2.84 Å"}, "lowest_mixture_of_other_formulas": [{"formula": "Y8Se15", "space_group": "Amm2", "share_of_atoms": 0.575, "formation_energy_eV_per_atom": -1.936, "structure_is_by_analogy": true}, {"formula": "YAgSe2", "space_group": "P-42_1m", "share_of_atoms": 0.2, "formation_energy_eV_per_atom": -1.43, "structure_is_by_analogy": true}, {"formula": "AgAu3", "space_group": "Pm-3m", "share_of_atoms": 0.15, "formation_energy_eV_per_atom": -0.059, "structure_is_from": "the Materials Project"}, {"formula": "Ag3AuSe2", "space_group": "I4_132", "share_of_atoms": 0.075, "formation_energy_eV_per_atom": -0.129, "structure_is_from": "the Materials Project"}], "energy_above_that_mixture_meV_per_atom": 136}, "notes_on_the_results": {"notes": ["Through its 6 Se, Y shares edges with 6 Y. That count leaves out Ag and Au.", "The formation energy is relative to fcc Ag, hcp Y (ferromagnetic in r²SCAN+rVV10, unlike the real metal; the moments lower that metal by about 40 meV per Y atom), fcc Au and trigonal Se.", "No moments survive from a start with parallel spins.", "The band gap is direct, at Γ."]}, "run_times": {"relaxation_and_ground_state": ["The learned potential PET-MAD, first guess at the structure, which DFT may not use (8 atoms): 13 s on 4 vCPUs (AMD EPYC).", "Our DFT code, r²SCAN+rVV10 single point, 3 runs (8 atoms): from 10 s (50 k-points) to 18 s (243 k-points) on 4 vCPUs (AMD EPYC), summing to 45 s.", "Our DFT code, r²SCAN+rVV10 relaxation (8 atoms, 54 k-points, 5 steps): 20 s on 4 vCPUs (AMD EPYC).", "Our DFT code, r²SCAN+rVV10 single point with band energies, 2 runs (8 atoms, 72 k-points): 13 s (bands at 3 k-points) and 23 s (bands at 46 k-points) on 4 vCPUs (AMD EPYC).", "Our DFT code, r²SCAN+rVV10+SOC single point with band energies, 2 runs (8 atoms, 50 k-points): 12 s (with a search for the band edges over many further k-points) and 15 s (bands at 8 k-points) on 16 vCPUs (AMD EPYC).", "Together these used 15 vCPU-minutes."]}}